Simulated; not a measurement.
{"formula": "Hf3Ge2", "space_group": "P4/mbm", "property": "relaxed structure and ground state", "method": {"name": "RPBE", "program": "dft", "in_general": "The crystal is relaxed with density functional theory in a plane-wave PAW code, using RPBE, a GGA functional, with spin. DFT starts from a learned potential's guess (PET-MAD or PET-OMat) where that lies near the starting structure, and from the starting structure too where the guess goes far. A few collinear magnetic orders are tried wherever a moment survives, and the relaxation keeps the starting symmetry unless such an order lowers it. All this is at 0 K, for perfectly ordered crystals, without zero-point energy, spin–orbit coupling, a Hubbard U or long-range dispersion forces."}, "structure": {"cell": {"a": 7.211, "c": 3.74}, "sites": [["Hf", "2a", 0, 0, 0], ["Hf", "4h", 0.1696, 0.6696, 0.5], ["Ge", "4g", 0.3687, 0.8687, 0]], "relaxed_in": "RPBE", "starting_structure": "a calculated one from the Materials Project", "before_relaxation": {"space_group": "P4/mbm", "cell": {"a": 7.1, "c": 3.701}, "sites": [["Hf", "2a", 0, 0, 0], ["Hf", "4h", 0.17, 0.67, 0.5], ["Ge", "4g", 0.3695, 0.8695, 0]]}}, "values": {"volume_Å3_per_atom": 19.45, "density_g_per_cm3": 11.62, "formation_energy_eV_per_atom": -0.654, "band_gap_eV": 0.0, "magnetic_order": "none"}, "notes_on_the_results": {"notes": ["Relaxed Hf₃Ge₂: space group P4/mbm, 10 atoms in the primitive cell, 19.45 Å³ per atom, 11.62 g/cm³", "Neighbours: Hf1 has 4 Ge at 2.82 Å and 10 Hf (8 at 3.27 and 2 at 3.74 Å). Hf2 has 6 Ge (2 at 2.76 and 4 at 2.88 Å) and 5 Hf (4 at 3.27 and 1 at 3.46 Å). Ge has 1 Ge at 2.68 Å and 8 Hf (2 at 2.76, 2 at 2.82 and 4 at 2.88 Å).", "Formation energy: −0.654 eV per atom, from hcp Hf (space group P6_3/mmc) and Ge (space group Fd-3m).", "Magnetism: no moments. No lower state came from starting with parallel spins. The first, coarse run had moments, which died in the relaxation.", "Band gap (RPBE): none, so it is a metal. The density of states at the Fermi level, averaged over about 0.1 eV, is 0.71 per eV per atom."]}, "run_times": {"this_calculation": ["RPBE single point, 5 runs (10 atoms): from 8 s (48 k-points, spin-polarised) to 14 s (448 k-points) on 4 vCPUs (AMD EPYC), summing to 51 s.", "RPBE relaxation, 2 runs (10 atoms, 192 k-points, spin-polarised, 6 steps): 11 to 14 s each on 16 vCPUs.", "RPBE single point with band energies (10 atoms, 224 k-points, bands at 138 k-points): 19 s on 4 vCPUs (AMD EPYC).", "Together these used 11 vCPU-minutes."]}}